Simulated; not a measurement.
{"formula": "Li4Tb3BiS8", "space_group": "R-3m", "property": "band gap", "method": {"name": "HSE06, without phonons or spin–orbit coupling, but for the values that name the coupling", "program": "our DFT code", "known_error": "In our tests on six semiconductors with 4f electrons in the core, HSE06's gap was narrower than the measured one, mostly an edge of absorption, by 0.35 eV on average and by up to 0.6."}, "notes": ["Whether the gap is direct is left open, since the calculated cell is nearly 4 copies of a smaller one, whose bands it folds together.", "Real 4f levels can lie within the gap, and absorb light below it.", "The remaining notes are on the crystal's structure and ground state.", "Tb is calculated as trivalent, with its 4f electrons held in the core, so their moment and levels are left out. Its PAW file is pslibrary's, regenerated with an added f projector that was set by agreement with VASP.", "The ground state's values with spin–orbit coupling are our DFT code's without it, plus the changes that VASP finds in r²SCAN, since our DFT code can't add it with our PAW files that hold 4f electrons in the core."], "caution": "The crystal's structure or ground state is in some doubt; see the notes after the results.", "structure": {"cell": {"a": 7.882, "c": 18.612}, "sites": [["Li", "3a", 0, 0, 0], ["Li", "9e", 0.5, 0, 0], ["Tb", "9d", 0.5, 0, 0.5], ["Bi", "3b", 0, 0, 0.5], ["S", "6c", 0, 0, 0.2497], ["S", "18h", 0.1641, 0.8359, 0.0821]], "relaxed_in": "r²SCAN", "starting_structure": "a calculated one from the Alexandria database"}, "values": {"band_gap_eV": 2.77, "gap_type": null, "least_direct_gap_eV": null, "band_gap_with_spin_orbit_eV": 2.62}, "ground_state": {"method": "r²SCAN", "program": "our DFT code", "energy_above_hull_meV_per_atom": 2, "band_gap_eV": 2.36, "band_gap_with_spin_orbit_eV": 2.21, "magnetic_order_without_4f_moments": "none"}, "notes_on_the_results": {"notes": ["The gap with spin–orbit coupling is HSE06's, less the 0.15 eV that the coupling takes from the gap in VASP's r²SCAN on this structure. That is only an estimate, and may be too wide, since VASP's band edges weren't searched for. The coupling can't be added in our DFT code, since our PAW files with 4f electrons in the core are only scalar-relativistic.", "The remaining notes are on the crystal's structure and ground state.", "The ground state's band edges weren't searched for again with spin–orbit coupling, so its gap with that may be too wide."]}, "run_times": {"this_property": ["Our DFT code, HSE06 single point with band energies (16 atoms, 3×3×3 k-mesh, bands at 4 k-points): 2.4 min on 16 vCPUs (Intel Xeon)."]}}